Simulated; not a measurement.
{"what": "the Zr 3d, W 4f and O 1s XPS lines at a defect", "defect": "a vacancy of O", "place": "2.1 Å from the electrode's outer plane at interface 1", "stack": "orthorhombic Hf₀.₅Zr₀.₅O₂ between W(001) electrodes with 6.0 more O per nm²", "series": ["XPS lines: A vacancy of O (3-fold in the interior), in a stack of orthorhombic Hf₀.₅Zr₀.₅O₂ between W(001) electrodes with 6.0 more O per nm², by its depth", "XPS lines: A vacancy of O at the interface, for orthorhombic Hf₀.₅Zr₀.₅O₂ between electrodes, by the electrode", "XPS lines: A vacancy of O (4-fold in the interior), in a stack of orthorhombic Hf₀.₅Zr₀.₅O₂ between W(001) electrodes with 6.0 more O per nm², by its depth"], "model": "The clean cell has 274 atoms and an area of 133 Å², with sides of 11.4 and 11.7 Å. It repeats the electrode and the oxide with no vacuum, so it's a shorted capacitor with two interfaces, whose outer planes of metal are 18.6 Å apart. The electrode is 6 atomic planes of bcc W(001). It's strained by +3.0% and −1.2% in the plane, to fit the oxide, which has r²SCAN's lattice. The oxide has 8 O atoms beyond its formula for each interface. Its interior is polarised across the layers, from interface 2 towards interface 1, and its planes of Hf and Zr alternate. From interface 1 to 2, its planes of 10 cations have 18, 20, 20, 20, 20, 20 and 18 O atoms before, between and after them. The learned potential PET-MAD annealed its faces from 2200 K, with springs that kept the electrode whole and the layers from mixing. r²SCAN took the lowest of 3 such stacks, tried 14 local disturbances on it (none of the last round lowered it by over 0.06 eV), and relaxed its atoms and period. It is one model, and a real interface has many structures. ", "method": "XPS binding energies by ΔSCF in VASP 6.6.1, with plane waves to 420 eV and PAW potentials, in the meta-GGA r²SCAN, the meta-GGA LAK and the GGA PBEsol, each self-consistent. A binding energy is the total energy with one core electron taken from one atom, less the ground state's, with the atoms held. The valence electrons relax about the hole. The hole is spherical and has no spin, and the other core electrons are frozen, so there are no multiplets, spin–orbit splittings, satellites or widths. The structures were relaxed beforehand in our DFT code's r²SCAN. The runs have the one k-point (¼, ¼, 0), 0.2 eV of Gaussian smearing and no spin. The electron goes to the Fermi level, so the cell stays neutral. The hole's periodic images are removed by this study's own model of a Gaussian charge between grounded plates, with the oxide's calculated optical permittivity. The metal's electrons screen the hole, partly on its own atom, whose gain is counted in the bands within about 1 eV of the Fermi level. Holes are made only in the metal and within about 5.5 Å of it, since in so small a cell a further one and its images can pull the oxide's conduction band down to the Fermi level. The defect has the lowest form that a search found near its site, from starts that were built by rule or proposed by learned potentials. It's named as it was built, and its bonds show what it became. Only a few of the added and near atoms have a hole. Most near ones were picked for a bond to an added atom or for the largest change of their potential in our DFT code, so they aren't typical. The Fermi level sets its charge. Its own images are removed by that model too, with the static permittivity and a charge that is fitted to the far atoms' levels. The PAW files are Hf_sv_GW, O, W_sv_GW and Zr_sv. Where mixing didn't settle, a run went on by direct minimisation, and any error from FEXCP is that first try's.", "known_errors": "Against measurements, this study's HSE06 values (r²SCAN's at metals) were off on average by 0.32 eV (28.4%) in 55 shifts of atoms at interfaces or defects (with the right sign in 50 of the 51 of 0.3 eV or more), 0.33 eV (12.1%) in 16 shifts between layers (with the right sign in 16 of the 16 of 0.3 eV or more) and 0.42 eV (42% of a typical shift of 1 eV) in 38 lines counted from another element's or from a metal's Fermi level. Our marks are 25% with nine right signs in ten for each of the first two groups, and 0.5 eV for the third. By those, the first misses. Without GeO₂'s values, whose miss led us to change Ge's PAW file, the first group was 0.29 eV (26.6%) off, and the first misses. 49 more measured values have no calculated one. A measured peak's assignment to a bonding is itself often inferred, and some were measured on another shell, as Ga's and Ge's 3d. Of the shifts in the first two groups, W's 3 were 0.08 eV (22%) off, too small; O's 12 were 0.50 eV (32.1%) off. As a test of the frozen core, HSE06's shifts between gas molecules were set against all-electron ΔSCF in PySCF: Zr 3d was, in one shift, 0.09 eV (4%) too large; W 4f was, in one shift, 0.20 eV (5%) too large; O 1s was, on average over 15 shifts, 0.02 eV (1%) off. The oxide's binding energies include this model's interface dipole, and are probably too high: against 18 measurements, such stacks' barriers for electrons in our DFT code's HSE06 were 0.8 eV off on average (25%) with oxidised interfaces and 1.3 eV (42%) with stoichiometric ones, mostly too low. In r²SCAN, in two stacks on Ru, a 4 × 4 mesh of k-points lowered the metal's line by 0.12 to 0.13 eV, which can be most of a metal atom's shift, and six of the oxide's by up to 0.06 eV (6% of a shift of 1 eV). In four stacks, twice the area moved eight of the oxide's lines by −0.07 to +0.12 eV. It raised most those whose hole draws part of an electron into the oxide, as happens where the barrier is low. ", "notes": ["No value is given where the hole and its periodic images pull an empty level of the oxide down to the Fermi level, and so draw electrons from the metal, which sudden photoemission need not do. That is so in r²SCAN, LAK and PBEsol for Zr212 in the clean stack.", "A hole within 3.5 Å of the metal can take much of an electron from it. Its value is then that of this well-screened state, which lies up to about 1 eV under the poorly screened one, may hold only part of the line's intensity, and doesn't count in a mean line. That is so in r²SCAN, LAK and PBEsol for Zr94 in the clean stack, Zr96 in the clean stack, Zr95 in the clean stack and Zr95 with the defect."], "conventions": "A shift is positive where the binding energy is higher, and counts from a layer's mean line in the clean stack: Zr 3d and O 1s from that of the orthorhombic Hf₀.₅Zr₀.₅O₂ and W 4f from that of the electrode. A mean line is that of the layer's regular inner atoms, with their mean initial state and the mean screening of up to three of them. In the oxide they are those 3 to 5.5 Å from the metal, which screens them more than it would a thick film, and so unevenly that this zero is uncertain by a few tenths of an eV. A shift's initial-state part is that of the core's Kohn–Sham level in the ground state, and its final-state part is the rest, which comes from how the hole is screened. Each binding energy is calculated as a difference from the same line in a gas, and put on an absolute scale by the measured W 4f₇/₂ at 37.92 eV in W(CO)₆ (as given in Chen, Lawrence Berkeley Laboratory preprint LBL-11443, 1980) and O 1s at 539.9 eV in H₂O (as given in Huang, J. Chem. Theory Comput., 20, 7990, 2024). A shift uses no measured value. Bader charges are our DFT code's, in r²SCAN, without the hole. Atoms keep their numbers in the clean stack. A depth counts from the plane that divides two layers, which an interface's own atoms can lie on either side of. Added atoms follow the last. A change is an atom's binding energy with the defect, less its own in the clean stack. Places in Å count from the defect's centre, with z across the layers.", "mean_lines_of_the_clean_stack": [{"line": "W 4f", "layer": "electrode", "inner_atoms": 26, "of_which_a_hole_counts_in_the_mean": 1, "shift_eV": "the zero", "W 4f₇/₂ binding energy from the Fermi level, eV": {"r²SCAN": 30.98, "LAK": 31.03, "PBEsol": 31.05}, "standard_deviation_of_their_initial_state_shifts_in_PBEsol_eV": 0.02}, {"line": "Zr 3d", "layer": "orthorhombic Hf₀.₅Zr₀.₅O₂", "inner_atoms": 5, "of_which_a_hole_counts_in_the_mean": 0, "shift_eV": "the zero", "standard_deviation_of_their_initial_state_shifts_in_PBEsol_eV": 0.2}, {"line": "O 1s", "layer": "orthorhombic Hf₀.₅Zr₀.₅O₂", "inner_atoms": 40, "of_which_a_hole_counts_in_the_mean": 3, "shift_eV": "the zero", "O 1s binding energy from the Fermi level, eV": {"r²SCAN": 530.7, "LAK": 530.65, "PBEsol": 530.83}, "standard_deviation_of_their_initial_state_shifts_in_PBEsol_eV": 0.27, "part of the line that is screening by the other layers, in the continuum model, eV": -0.27}], "the_same_atoms_in_the_clean_stack": [{"atom": "Zr95", "place": "2.7 Å into the orthorhombic Hf₀.₅Zr₀.₅O₂ from the electrode's outer plane at interface 1", "bonds_angstrom": {"O83": 2.05, "O261": 2.102, "O259": 2.116, "O115": 2.182, "O103": 2.3, "O85": 2.315, "O108": 2.333}, "bader_charge": 2.53, "Zr 3d binding energy from the Fermi level, less that of gaseous ZrF₄ from the vacuum, eV": {"r²SCAN": -9.83, "LAK": -9.76, "PBEsol": -9.72}, "its_gain_of_electrons_with_the_hole_in_r²SCAN": 0.64}, {"atom": "W67", "place": "0.3 Å outside the electrode's outer plane at interface 1", "bonds_angstrom": {"O83": 2.126, "O265": 2.158, "O85": 2.16, "W55": 2.708, "W56": 2.835, "W62": 2.928, "W71": 3.028, "W77": 3.045, "W53": 3.078, "W41": 3.371}, "bader_charge": 1.04, "W 4f shift, eV": {"r²SCAN": 0.58, "LAK": 0.57, "PBEsol": 0.58}, "parts_of_PBEsol's_shift_eV": {"initial_state": 0.82, "final_state": -0.24}, "W 4f₇/₂ binding energy from the Fermi level, eV": {"r²SCAN": 31.56, "LAK": 31.61, "PBEsol": 31.63}}, {"atom": "O114", "place": "4.8 Å into the orthorhombic Hf₀.₅Zr₀.₅O₂ from the electrode's outer plane at interface 1", "bonds_angstrom": {"Hf125": 2.033, "Hf124": 2.09, "Zr94": 2.093}, "bond_angles_degrees": [106, 113, 141], "bader_charge": -1.35, "O 1s shift, eV": {"r²SCAN": 0.02, "LAK": 0.03, "PBEsol": -0.02}, "parts_of_PBEsol's_shift_eV": {"initial_state": -0.07, "final_state": 0.05}, "O 1s binding energy from the Fermi level, eV": {"r²SCAN": 530.73, "LAK": 530.68, "PBEsol": 530.81}, "its_gain_of_electrons_with_the_hole_in_r²SCAN": 0.0}, {"atom": "O85", "place": "1.7 Å into the orthorhombic Hf₀.₅Zr₀.₅O₂ from the electrode's outer plane at interface 1", "bonds_angstrom": {"Zr96": 1.985, "W67": 2.16, "Zr95": 2.315, "W74": 2.64}, "bader_charge": -1.28, "O 1s shift, eV": {"r²SCAN": -0.73, "LAK": -0.78, "PBEsol": -0.63}, "parts_of_PBEsol's_shift_eV": {"initial_state": -0.04, "final_state": -0.59}, "O 1s binding energy from the Fermi level, eV": {"r²SCAN": 529.97, "LAK": 529.87, "PBEsol": 530.2}, "its_gain_of_electrons_with_the_hole_in_r²SCAN": -0.02}], "with_the_defect": [{"place": "2.1 Å into the orthorhombic Hf₀.₅Zr₀.₅O₂ from the electrode's outer plane at interface 1", "new_bonds_angstrom": {"Zr95–O114": 2.49}, "broken_bonds_angstrom": {"W74–O85": 3.39}, "atoms_with_a_hole": [{"atom": "Zr95", "which": "2.3 Å from the defect's centre", "place": "3.0 Å into the orthorhombic Hf₀.₅Zr₀.₅O₂ from the electrode's outer plane at interface 1", "bonds_angstrom": {"O261": 2.051, "O85": 2.108, "O259": 2.129, "O108": 2.146, "O115": 2.149, "O103": 2.156, "O114": 2.492}, "bader_charge": 2.59, "Zr 3d binding energy from the Fermi level, less that of gaseous ZrF₄ from the vacuum, eV": {"r²SCAN": -9.55, "LAK": -9.45, "PBEsol": -9.5}, "its_gain_of_electrons_with_the_hole_in_r²SCAN": 0.82, "change_eV": {"r²SCAN": 0.27, "LAK": 0.31, "PBEsol": 0.21}, "parts_of_PBEsol's_change_eV": {"initial_state": 0.29, "final_state": -0.08}}, {"atom": "W67", "which": "2.4 Å from the defect's centre", "place": "in the electrode's outer plane at interface 1", "bonds_angstrom": {"O265": 2.081, "O85": 2.11, "W53": 2.739, "W55": 2.777, "W62": 2.805, "W56": 2.81, "W77": 3.215, "W41": 3.222, "W71": 3.272, "W74": 3.403}, "bader_charge": 0.68, "W 4f shift, eV": {"r²SCAN": 0.41, "LAK": 0.4, "PBEsol": 0.4}, "parts_of_PBEsol's_shift_eV": {"initial_state": 0.65, "final_state": -0.25}, "W 4f₇/₂ binding energy from the Fermi level, eV": {"r²SCAN": 31.39, "LAK": 31.44, "PBEsol": 31.45}, "change_eV": {"r²SCAN": -0.17, "LAK": -0.17, "PBEsol": -0.18}, "parts_of_PBEsol's_change_eV": {"initial_state": -0.17, "final_state": -0.01}}, {"atom": "O114", "which": "2.3 Å from the defect's centre", "place": "4.3 Å into the orthorhombic Hf₀.₅Zr₀.₅O₂ from the electrode's outer plane at interface 1", "bonds_angstrom": {"Zr94": 2.055, "Hf125": 2.157, "Hf124": 2.231, "Zr95": 2.492}, "bader_charge": -1.39, "O 1s shift, eV": {"r²SCAN": 0.56, "LAK": 0.58, "PBEsol": 0.46}, "parts_of_PBEsol's_shift_eV": {"initial_state": 0.54, "final_state": -0.08}, "O 1s binding energy from the Fermi level, eV": {"r²SCAN": 531.27, "LAK": 531.23, "PBEsol": 531.29}, "its_gain_of_electrons_with_the_hole_in_r²SCAN": 0.0, "change_eV": {"r²SCAN": 0.54, "LAK": 0.55, "PBEsol": 0.48}, "parts_of_PBEsol's_change_eV": {"initial_state": 0.6, "final_state": -0.12}}, {"atom": "O85", "which": "1.8 Å from the defect's centre", "place": "2.0 Å into the orthorhombic Hf₀.₅Zr₀.₅O₂ from the electrode's outer plane at interface 1", "bonds_angstrom": {"Zr95": 2.108, "W67": 2.11, "Zr96": 2.183}, "bond_angles_degrees": [108, 124, 127], "bader_charge": -1.33, "O 1s shift, eV": {"r²SCAN": -0.32, "LAK": -0.31, "PBEsol": -0.33}, "parts_of_PBEsol's_shift_eV": {"initial_state": 0.36, "final_state": -0.69}, "O 1s binding energy from the Fermi level, eV": {"r²SCAN": 530.38, "LAK": 530.34, "PBEsol": 530.51}, "its_gain_of_electrons_with_the_hole_in_r²SCAN": -0.02, "change_eV": {"r²SCAN": 0.41, "LAK": 0.46, "PBEsol": 0.3}, "parts_of_PBEsol's_change_eV": {"initial_state": 0.4, "final_state": -0.1}}], "near_atoms_angstrom": {"O85": [0.84, 1.62, -0.13], "Zr94": [-1.29, -1.45, 1.0], "Zr95": [2.1, 0.23, 0.83], "O114": [0.23, -0.72, 2.17], "W67": [-0.11, 1.39, -1.99], "O261": [2.16, -1.38, -0.45], "O265": [-1.61, 1.97, -0.67], "O84": [-0.42, -2.66, -0.38], "O100": [-1.95, 0.55, 1.89], "O262": [-2.71, -1.24, -0.45], "W71": [-1.88, -1.36, -2.23], "O115": [1.5, 1.54, 2.41], "W77": [2.62, -0.29, -2.17], "Hf124": [-0.36, 1.17, 3.2], "O103": [2.56, -1.52, 2.01], "O106": [-0.72, 3.0, 1.89], "Zr91": [-2.59, 2.44, 1.09]}, "PBEsol's initial-state changes of the near atoms' lines, with no hole, eV": {"O85 1s": 0.4, "Zr94 3d": 0.2, "Zr95 3d": 0.29, "O114 1s": 0.6, "W67 4f": -0.17, "O261 1s": 0.11, "O265 1s": 0.18, "O84 1s": 0.04, "O100 1s": 0.25, "O262 1s": 0.0, "W71 4f": -0.19, "O115 1s": 0.09, "W77 4f": 0.16, "Hf124 4f": 0.2, "O103 1s": 0.18, "O106 1s": 0.11, "Zr91 3d": 0.13}}], "agreement_of_the_functionals_on_the_changes": {"margin": 0.1, "all methods": {"on_each_atom's_sign": {"agree": 4, "disagree": 0}, "on_each_pair's_order": {"agree": 4, "disagree": 0, "too_close_to_tell": 2}}, "LAK against r²SCAN": {"on_each_atom's_sign": {"agree": 4, "disagree": 0}, "on_each_pair's_order": {"agree": 5, "disagree": 0, "too_close_to_tell": 1}, "mean_difference": 0.025, "mean_absolute_difference_as_percent_of_the_mean_size": 7.2, "mean_absolute_difference_in_changes_between_atoms_as_percent_of_their_mean_size": 7.9}, "PBEsol against r²SCAN": {"on_each_atom's_sign": {"agree": 4, "disagree": 0}, "on_each_pair's_order": {"agree": 5, "disagree": 0, "too_close_to_tell": 1}, "mean_difference": -0.06, "mean_absolute_difference_as_percent_of_the_mean_size": 17.3, "mean_absolute_difference_in_changes_between_atoms_as_percent_of_their_mean_size": 13.2}}, "median minutes for one hole on 32 CPUs, with each functional starting from the last one's orbitals": {"PBEsol": 16.6, "r²SCAN": 13.4, "LAK": 14.8}, "run_times": ["single points of the ground state in VASP, in PBEsol, then r²SCAN, then LAK, 2 runs (273 to 274 atoms): 2,642 to 2,786 s each on 32 vCPUs (AMD EPYC).", "single points with a core hole in VASP, in PBEsol, then r²SCAN, then LAK, 15 runs (273 to 274 atoms): 1,632 to 7,012 s each on 32 vCPUs (AMD EPYC, Intel Xeon)."]}